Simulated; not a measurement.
{"what": "Modifying a surface, as before an etch: added O, on bare RuAl(110)", "coverage": "1 O atom in the cell, which is 1.0 per nm², or 1/8 for each (1×1) cell of the unreconstructed face", "series": "The coverage changes, through 1, 4, 8, 12, 16 and 24 in the cell.", "method": "Plane-wave PAW DFT in our DFT code, with a smooth cutoff centred on 570 eV, a Γ-centred 3×3 mesh, a dipole correction, and Gaussian smearing of 0.2 eV, extrapolated to zero. Slabs and gases were relaxed in r²SCAN+rVV10. RPBE and rev-vdW-DF2 are single points on the r²SCAN+rVV10 structures and lattice, and of those only rev-vdW-DF2 has dispersion. The cell keeps the untreated lattice, so a modified layer can be strained. Energies have no zero-point, thermal or spin–orbit terms, and none is a barrier. Each slab's energy had a search for lower electronic states, spin-polarised ones included. Each gas is the lowest of a few shapes, in each functional's own lowest spin, which needn't be the measured ground state.", "starting_surface": "Al₃₂Ru₃₂, over 100.2 Å². The slab was cut from the bulk crystal, with 4 atomic layers. The lowest 2 are held at the bulk's places. In r²SCAN+rVV10 this slab is slightly lower with weak magnetic moments, which may be an artefact of the functional.", "search": "Basin hopping with short anneals, on the learned potentials PET-MAD-XS and PET-MAD-S (1.6), which have no spin, tried 5,699 structures, with the added atoms on the surface, in its bonds and beneath it. The lowest structures at a neighbouring coverage (after a further search) and with other added elements were also tried here, first on a learned potential. The surface's own atoms could move, but none was added or lost. A structure didn't count if a molecule had come off, if two like added atoms had bonded, if one lay among the held atoms, or if it stood over 6 Å above the starting top. DFT calculated 2 of them and relaxed 2, with PET-MAD-S choosing the optimiser's steps. The lowest in this cell needn't be the real surface's form, nor one that it can reach.", "known_errors": "This kind's check against measurements passed for structures, and missed for energies and levels. In r²SCAN+rVV10, 25 bond lengths of adatoms on metals, Si and Ge were off by a mean 1.3% (0.03 Å), and the commonest site was right in all 30 layers, though for I on Ni(100) the lowest structure was a rebuilt one, and not the measured overlayer. It overbound H, O, Cl and I on metals by a mean 12% of the bond to the free atom (0.41 eV in 14 cases, against a mark of 8%), and by 28% in the four with a halogen. On those 14, rev-vdW-DF2 erred by 12% and RPBE by 5%. They take the lowest calculated coverage, which can be below the measured one. In r²SCAN+rVV10, eight changes of a work function, ionisation energy or electron affinity were off by a mean 38% (0.51 eV, against a mark of 25%), and 11 of 12 measured signs were right. The largest error was 87% (2.6 eV), for O on diamond, where the search found a rebuilt layer that the real surface needn't have. Against nine measured enthalpies of reactions among main-group gases, the bare electronic energies were off by a mean 2% (0.16 eV) in r²SCAN+rVV10, 8% in RPBE, 5% in rev-vdW-DF2 and 2% in HSE06. Against four of tungsten's fluorides, which also lack spin–orbit coupling, r²SCAN+rVV10 overbound by a mean 7% (0.9 eV). Removal energies haven't been checked against measurements, and aren't etch rates. They can jump by several eV between coverages, with how well the hole heals. Of about 1,600 whose remaining atoms another calculation also reached, a fifth were over 10% lower with the rest in its lowest known form. RPBE's removal energies can be far below the others'. In one test each on Si, TiN and HfO₂, relaxing the slabs in RPBE at its own volume raised them by 1, 5 and 19% (up to 0.65 eV), which closed under a fifth of that difference. A second search, twice as hard and from another seed, ended over 0.05 eV a cell above or below the first in 3 of 78 plain overlayers, and in 33 of 76 rebuilt layers. Those 33 differed by a median 3% of the mean reaction energy (0.04 eV), and four by over 10%. On the same structures and one k-point, VASP differed from our DFT code by a mean 0.7% in both 173 reaction energies (0.01 eV) and 100 removal energies (0.03 eV).", "doubts": ["Some of these results are doubtful; see the notes after them."], "lowest_structure_in_r²SCAN+rVV10": "The added atoms lie on the surface, and break none of its back bonds.", "reaction_energies_eV (negative is downhill)": [{"reaction": "1/2 O₂(g) → O(surface)", "mean_from_the_starting_surface": {"r²SCAN+rVV10": -3.27, "RPBE": -2.59, "rev-vdW-DF2": -3.15}, "methods_on_its_sign": "they agree"}, {"reaction": "O(g) → O(surface)", "mean_from_the_starting_surface": {"r²SCAN+rVV10": -6.1, "RPBE": -5.49, "rev-vdW-DF2": -6.23}, "methods_on_its_sign": "they agree"}, {"reaction": "H₂O(g) → O(surface) + H₂(g)", "mean_from_the_starting_surface": {"r²SCAN+rVV10": -0.79, "RPBE": -0.23, "rev-vdW-DF2": -0.72}, "methods_on_its_sign": "they agree"}], "taking_off_an_atom": {"about": "The energy to take one atom of the surface into the gas, alone or with ligands from within 5 Å. PET-MAD-S ranked up to 12 unlike atoms that have enough within that reach, mostly with only their own and the nearest others, and DFT relaxed what the easiest of those left behind. That had no further search, so each value is an upper bound on its reaction's energy in this cell. A lone atom was taken from a modified site. Bonds and moves are net changes, since a like atom can drop into the hole. Only these products were tried.", "from_this_surface": [{"leaves_as": "Ru(g)", "its_unpaired_electrons_in_r²SCAN+rVV10": 4, "energy_eV": {"r²SCAN+rVV10": 7.56, "RPBE": 6.75, "rev-vdW-DF2": 7.87}, "methods_on_the_sign": "they agree", "bonds_cut": {"Al–Ru": 6, "Ru–O": 1}, "atoms_tried": 1, "largest_move_of_the_rest_Å": 0.51, "doubts": ["Some of these results are doubtful; see the notes after them."], "notes_on_the_results": {"doubts": ["It's magnetic in r²SCAN+rVV10 (5.1 μB over all atoms) but hardly or not at all in RPBE, so that may be r²SCAN's known excess of magnetism."]}}, {"leaves_as": "AlO(g)", "its_unpaired_electrons_in_r²SCAN+rVV10": 1, "energy_eV": {"r²SCAN+rVV10": 7.47, "RPBE": 6.32, "rev-vdW-DF2": 7.09}, "methods_on_the_sign": "they agree", "bonds_cut": {"Al–Ru": 6, "Ru–O": 2, "Al–O": 1}, "its_ligands": "It had none of its 1 ligand, and took 1 from other atoms.", "atoms_tried": 4, "largest_move_of_the_rest_Å": 0.19, "doubts": ["Some of these results are doubtful; see the notes after them."], "notes_on_the_results": {"doubts": ["It's magnetic in r²SCAN+rVV10 (10.4 μB over all atoms) but hardly or not at all in RPBE, so that may be r²SCAN's known excess of magnetism."]}}], "from_the_starting_surface": [{"leaves_as": "Ru(g)", "its_unpaired_electrons_in_r²SCAN+rVV10": 4, "energy_eV": {"r²SCAN+rVV10": 7.37, "RPBE": 6.73, "rev-vdW-DF2": 7.73}, "methods_on_the_sign": "they agree", "bonds_cut": {"Al–Ru": 6}, "atoms_tried": 1, "largest_move_of_the_rest_Å": 0.07, "doubts": ["Some of these results are doubtful; see the notes after them."], "notes_on_the_results": {"doubts": ["It's magnetic in r²SCAN+rVV10 (4.3 μB over all atoms) but hardly or not at all in RPBE, so that may be r²SCAN's known excess of magnetism."]}}]}, "the_modified_layer": {"about": "All in r²SCAN+rVV10, as means over each group. For the surface's own atoms, two numbers are the values before and after the modification. Bonds are judged by distance. A back bond joins two of the starting surface's atoms, other than H and terminal groups, and counts as broken once it's 25% longer or another atom has gone into it. ICOHP (more negative for a stronger covalent bond, and not a bond energy) and the bond order ICOBI come from our DFT code's own, still provisional projection, and compare only between bonds of the same elements. Bader's charges are left out where their basins are in doubt. Löwdin's depend on the projection, and show only trends.", "added_atoms": [{"atoms": "1 O, bonded to 1 Al and 2 Ru", "height_over_those_Å": 1.05, "Bader_charge_e": -1.22, "Löwdin_charge_e": -0.65, "O–Ru": {"length_Å": 2.01, "ICOHP_eV": -3.32, "ICOBI": 0.48}, "O–Al": {"length_Å": 1.791, "ICOHP_eV": -6.35, "ICOBI": 0.6}}], "lowest_and_highest_added_atom_over_the_starting_top_Å": [1.09, 1.09], "mean_distance_to_the_nearest_like_added_atom_Å": {"O": 10.31}, "the_surface's_atoms": [{"atoms": "1 Al, bonded to 1 O of the added atoms", "rise_Å": 0.04, "Bader_charge_e": [1.72, 2.12], "change_of_Löwdin_charge_e": 0.36, "back_bonds_an_atom": {"before": 6.0, "kept": 6.0}, "kept_back_bonds": {"to": "Ru", "length_Å": [2.574, 2.612], "ICOHP_eV": [-1.89, -1.56], "ICOBI": [0.346, 0.262]}}, {"atoms": "2 Ru, bonded to 1 O of the added atoms", "rise_Å": 0.04, "Bader_charge_e": [-1.83, -1.19], "change_of_Löwdin_charge_e": 0.21, "size_of_the_Hirshfeld_moment_μB": [0.3, 0.03], "back_bonds_an_atom": {"before": 6.0, "kept": 6.0}, "kept_back_bonds": {"to": "Al", "length_Å": [2.577, 2.632], "ICOHP_eV": [-1.94, -1.68], "ICOBI": [0.367, 0.313]}}], "broken_back_bonds_in_the_cell": 0, "the_cell's_net_and_summed_absolute_moments_μB": {"before": [0.01, 6.2], "after": [1.59, 4.3], "note": "3.0 of that last sum lies on the held atoms at the slab's back, and not in the modified layer."}}, "levels_eV": {"work_function_before_and_after": {"r²SCAN+rVV10": [4.83, 4.95], "RPBE": [4.58, 4.7], "rev-vdW-DF2": [4.93, 5.06]}, "its_change": {"r²SCAN+rVV10": 0.12, "RPBE": 0.12, "rev-vdW-DF2": 0.13}}, "other_structures": {"others_that_r²SCAN+rVV10_relaxed_to_within_0.01_to_0.2_eV_a_cell": 1, "some_with_other_sites_or_bonds (which needn't be the next lowest)": [{"r²SCAN+rVV10_energy_above_this_one_eV_a_cell": 0.04, "added_atoms": "1 O bonded to 2 Al and 2 Ru. Broken bonds of the surface's own: 0."}]}, "structure": {"about": "Relaxed in r²SCAN+rVV10, in Cartesian Å, and without its 32 deepest atoms.", "cell": [[11.907, 0.0, 0.0], [-5.954, 8.42, 0.0], [0.0, 0.0, 26.0]], "added": ["O 1.49 5.08 9.38"], "others": ["Ru 0.02 4.18 8.34", "Ru 2.95 4.18 8.34", "Al 1.49 6.52 8.32", "Al 7.44 6.26 8.30", "Al 7.44 2.17 8.30", "Ru -2.91 4.20 8.29", "Ru 5.89 4.20 8.29", "Ru 5.93 0.08 8.29", "Ru 8.96 0.08 8.29", "Al -1.44 2.10 8.29", "Al 4.42 2.10 8.29", "Ru 5.96 8.39 8.28", "Ru -2.98 8.39 8.28", "Al -1.48 6.34 8.26", "Al 4.46 6.34 8.26", "Al 1.49 2.01 8.25", "Ru 0.01 6.31 6.22", "Ru 2.97 6.31 6.22", "Al 7.44 4.21 6.22", "Ru 2.97 2.11 6.19", "Ru 0.01 2.11 6.19", "Al 7.44 0.01 6.19", "Ru 5.95 2.11 6.19", "Ru 8.93 2.11 6.19", "Ru -2.98 6.31 6.19", "Ru 5.95 6.31 6.19", "Al 1.49 4.21 6.18", "Al -1.49 4.21 6.18", "Al 4.46 4.21 6.18", "Al -4.47 8.41 6.18", "Al 10.42 0.00 6.18", "Al 4.46 0.00 6.18"]}, "notes_on_the_results": {"doubts": ["It's magnetic in r²SCAN+rVV10 (4.3 μB over all atoms) but hardly or not at all in RPBE, so that may be r²SCAN's known excess of magnetism.", "Of the starting surface: It's magnetic in r²SCAN+rVV10 (6.2 μB over all atoms) but hardly or not at all in RPBE, so that may be r²SCAN's known excess of magnetism."]}, "run_times": ["r²SCAN+rVV10 relaxation of the starting surface in our DFT code, with other functionals' single points (64 atoms): 1,956 s on 16 vCPUs (AMD EPYC).", "r²SCAN+rVV10 relaxations of a gas in our DFT code, with other functionals' single points, 6 runs (1 to 3 atoms): 29 to 938 s each on 8 vCPUs (AMD EPYC).", "relaxations with the treatment undone, on the learned potential PET-MAD-S (1.6): 15 s on 32 vCPUs (AMD EPYC 9755).", "r²SCAN+rVV10 relaxations of the surfaces that products leave behind, in our DFT code, with other functionals' single points, 2 runs (63 to 64 atoms): 566 to 2,311 s each on 32 vCPUs (AMD EPYC).", "basin hopping on the learned potentials PET-MAD-XS and PET-MAD-S (1.6), 3 runs (65 atoms): 481 to 694 s each on 16 vCPUs (AMD EPYC).", "r²SCAN+rVV10 relaxations of a coverage's candidates in our DFT code, with other functionals' single points (65 atoms): 5,867 s on 32 vCPUs (Intel Xeon).", "relaxations with a learned potential, and not DFT, 2 runs (65 atoms): 1 s each on one shared H100."]}